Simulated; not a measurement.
{"title": "A matched pair for the selective deposition of Mo: MoO₂Br₂, with no inhibitor, on Si₃N₄ and on SiO₂", "precursor": "MoO₂Br₂ [dibromodioxomolybdenum]", "co-reactant": "H₂ [hydrogen]", "series": ["Selective deposition: MoO₂Br₂ [dibromodioxomolybdenum], with no inhibitor, on two surfaces. The first is each member in turn, and the second is amorphous SiO₂ with 4.1 OH per nm²", "Selective deposition: each precursor, with no inhibitor, on two surfaces. The first is amorphous Si₃N₄ with 4.3 NH₂ and 4.3 NH per nm², and the second is amorphous SiO₂ with 4.1 OH per nm²"], "method": "Plane-wave PAW DFT, on periodic slabs. Learned potentials quenched any glass and proposed the poses and paths, and r²SCAN+rVV10 refined the lowest, so it gives the structures, bond lengths and charges. The other functionals' energies are single points on those structures, with hybrids only where the slab has a gap. A lower pose or path may exist, and only a few sorts of first reaction were searched.", "known_errors": "Such calculations failed our test of whether they predict a measured selectivity. A kinetic rule, which we fixed beforehand, turned their energies into a call of growth on one surface, on the other, or with no selectivity. It was right for 22 of 50 published cases (44%), where always saying “no selectivity” is right for 25. Of the 25 selective cases it got 6 and had 3 backwards, and it called 9 of the other 25 selective. Where all the functionals agreed it was right for 19 of 38. On 24 further cases it got 11, as does that same guess. This tests the slabs, the energies and that rule together, and says nothing of any one energy's accuracy. The simpler comparisons of rates that are given here weren't tested themselves, and neither they nor the methods' agreement should be read as a forecast of whether or where a film grows. Each surface is one small, ideal patch, which is taken to stay as it is. A rate is that of the most reactive site that was found, however scarce, so a face with few such sites can seem as reactive as one with many. Steps, grain boundaries, dirt, later reactions, the precursor's decomposition in the gas and the growth of nuclei are left out, so a ratio of first steps' rates isn't a film's selectivity. This method's transition states missed our check against measurements: r²SCAN+rVV10 put 18 of 19, mostly of small molecules on silicon and metals, lower against the gas than experiments do, and was off by 0.38 eV on average (76% of their mean size, or 3.7 decades in a rate at 250 °C), and rev-vdW-DF2 by 0.30 eV (59%). A second check judged r²SCAN+rVV10's mean errors by pass marks that we fixed beforehand. Its measurements are mostly of small molecules, and its desorptions mostly of weakly bound ones, near 200 K. The 55 free-energy barriers to desorption from metals were 22% off, mostly too high, which passes, but is no better than guessing one value for all (rev-vdW-DF2 was 30% off, mostly too low, and misses). Without Au and Ag r²SCAN+rVV10's error is 32%, which would miss. The 31 on bare oxides and graphite were 18% off, which passes (rev-vdW-DF2 was 29% off, and misses). The 20 prefactors of desorption were 1.5 decades off, mostly too high, which only just passes, but is no better than guessing one value for all. The 16 free-energy barriers to a first reaction on metals were 26% off, mostly too low, which misses (rev-vdW-DF2 was 26% off, mostly too low, and misses). The 14 free-energy barriers to a layer's decomposition on metals were 51% off, mostly too high, which misses, and is no better than guessing one value for all (rev-vdW-DF2 was 50% off, and misses). The worst was four times too high, in a perfect layer that left its fragments no free site, and 3 more layers gave no value. The 10 chances that a precursor reacts at a collision were 4.2 decades off, too high in 8, which misses, and is no better than guessing one value for all (rev-vdW-DF2 was 4.0 decades off, too high in 8, and misses). About half of those references are our estimates from the dose that saturates a face, whereas the calculation is for its best site. The 12 chances that H₂ or CH₄ reacts at a collision with a metal were 1.6 decades off, too high in 12, which passes (rev-vdW-DF2 was 1.0 decades off, too high in 10, and passes). The 43 full layers' densities were 27% off, which misses. On metals the outcome was right for 42 of 43 molecules that react on heating, and 18 of 27 that leave whole, which misses. Another 5 of its slowest cases hadn't ended. No rate was checked for a precursor of Mo, Ru or Hf, on a native oxide, or for any precursor on a layer. The Si₃N₄ slab isn't in its lowest form. The values here count from the slab as it was prepared, unless they say otherwise. The SiO₂ slab isn't in its lowest form. The values here count from the slab as it was prepared, unless they say otherwise.", "definitions": "Energies are electronic ones, in eV, with no zero-point term. A binding energy, a top and a reaction energy count from the surface and the molecule apart, and are negative where they lie lower. A reaction's top is its highest saddle, or what stands in for one, and its products may lie higher still. Its barrier is that top above the whole molecule's bound state, as it's given. No barrier was searched between that state and the gas or a path's start, so the desorption barrier is taken as the binding's size. A reaction's values are those of the site where its path was followed, and its product may lie lower at another. A table of the fastest reaction's rates takes each method's own fastest at each temperature. A star marks what is bound to the surface, and ·H a molecule or ligand that has taken up a hydrogen.", "rates": {"about": "Rates are by transition-state theory, from each named method's energies on r²SCAN+rVV10's structures, with a value for each temperature. The spread is the range of the methods' logarithms. rev-vdW-DF2 and optB88-vdW are close kin, so their agreement shows little. Gases are ideal, with their translation, rigid rotation, symmetry number and spin. Calculated vibrations are r²SCAN+rVV10's harmonic ones, of the whole molecule and of the surface's light atoms that it engages. A small imaginary one counts as real, and any under 50 cm⁻¹ is raised to that. Estimated vibrations come from a rule of ours, which turns a gas's rigid motions into soft vibrations and is fitted to calculated ones, so their prefactors are only typical ones. On 919 calculated states, most of them outside that fit, it misses the free energy's thermal part by 12% on average (about 13-fold in a rate at 280 °C), and by far more with bulky ligands, so it's shifted to match a like calculated state where there is one. Where H₂ meets a precursor's fragment, the estimate for a top or an added product is instead the median of the like calculated ones, which misses those by 7% on average. Every site is taken to cover 0.2 nm², to match the calculated one, to ignore its neighbours and to trap each molecule that strikes it while it's empty. Desorption follows from that by detailed balance. “At once” marks a constant over kT/h, about 10¹³ s⁻¹, where this theory fails and no spread is given. A reaction's rate is how fast an unreacted site is converted for good, if that were its only reaction. A product can fall back until its by-product leaves, or until a further step uses it up, which is assumed to take a second. Only the time that a site spends unreacted is counted, so a rate can exceed that step's. The rate includes the wait for a molecule, so it can't exceed the collisions, and methods that all reach that limit may still differ on the barrier. Tunnelling, other conformers and a weakly bound molecule's free gliding are left out, so the spread isn't the whole error. These are single steps on an ideal face, and not rates of growth.", "celsius": [250, 400, 550], "pressures_Pa": {"precursor": 10, "co-reactant": 100}}, "surfaces": {"Si₃N₄": {"is": "amorphous Si₃N₄ with 4.3 NH₂ and 4.3 NH per nm²", "note": "This is one patch of 1.2 nm² of one glass, whose sites differ from each other and from other patches'. Its top has tetrahedra that share an edge, which may be unusually reactive.", "slab's_band_edges_from_the_vacuum_eV": {"r²SCAN+rVV10": {"highest_filled": -4.53, "lowest_empty": -0.76}, "HSE06-D3(BJ)": {"highest_filled": -5.15, "lowest_empty": -0.75}}}, "SiO₂": {"is": "amorphous SiO₂ with 4.1 OH per nm²", "note": "This is one patch of 1.5 nm² of one glass, whose sites differ from each other and from other patches'. It has strained small rings, and hollows about 5 Å deep.", "slab's_band_edges_from_the_vacuum_eV": {"r²SCAN+rVV10": {"highest_filled": -8.15, "lowest_empty": -1.93}, "HSE06-D3(BJ)": {"highest_filled": -9.09, "lowest_empty": -1.75}}}}, "precursor_on_the_clean_surfaces": {"Si₃N₄": {"cell": "1.16 nm², 105 atoms before the gas, 1×1 k-points and 540 eV", "whole_molecule": {"held_by": "1 bond between its Mo and the face's N and 2 hydrogen bonds between its O and the face's H", "shortest_distances_Å": {"its Mo to the face's N": 2.26, "its O to the face's H": 2.25}, "its_most_stretched_bond": "Mo–Br, by 6%", "bader_charge_of_the_bound_molecule_e": -0.24, "binding_energy_eV": {"r²SCAN+rVV10": -1.52, "rev-vdW-DF2": -1.35, "optB88-vdW": -1.52, "HSE06-D3(BJ)": -1.79, "spread": "0.44 eV (29%)"}, "vibrations": "calculated", "desorption": {"log10_prefactor_per_second_at_400_C": 17.8, "log10_rate_constant_per_second": {"r²SCAN+rVV10": [4.6, 7.6, 9.4], "rev-vdW-DF2": [6.3, 8.9, 10.5], "optB88-vdW": [4.6, 7.5, 9.4], "HSE06-D3(BJ)": [2.0, 5.5, 7.7], "spread": [4.3, 3.4, 2.8]}}}, "fastest_reaction_by_r²SCAN+rVV10_at_400_C": {"equation": "N–H* + MoO₂Br₂ → N–MoO₂Br* + HBr (one of its paths)", "sort": "exchange of its Br with the face's N–H", "lengths_at_its_top_Å": {"N–H, parting": 2.17, "Mo–Br, parting": 4.52, "Mo–N, forming": 2.0}, "barrier_eV": {"r²SCAN+rVV10": 0.7, "rev-vdW-DF2": 0.6, "optB88-vdW": 0.62, "HSE06-D3(BJ)": 0.6, "spread": "0.10 eV (14%)"}, "top_eV": {"r²SCAN+rVV10": -0.82, "rev-vdW-DF2": -0.74, "optB88-vdW": -0.9, "HSE06-D3(BJ)": -1.19, "ωB97M-V": -0.96, "spread": "0.45 eV (55%)"}, "reaction_energy_with_the_by_product_in_the_gas_eV": {"r²SCAN+rVV10": -0.35, "rev-vdW-DF2": -0.3, "optB88-vdW": -0.39, "HSE06-D3(BJ)": -0.64, "ωB97M-V": -0.5, "spread": "0.34 eV (97%)"}, "desorption_barrier_of_the_by_product_eV": {"r²SCAN+rVV10": 1.13, "rev-vdW-DF2": 1.03, "optB88-vdW": 1.08, "HSE06-D3(BJ)": 1.24, "ωB97M-V": 1.05, "spread": "0.21 eV (19%)"}, "vibrations": "calculated", "log10_prefactor_per_second_at_400_C": 13.8, "notes_on_the_results": {"doubts": ["Bonds other than its own changed too, and the energies include that.", "At its path's end the HBr has given its proton to another atom, so its desorption energy includes its forming again."]}}, "log10_rate_of_the_fastest_reaction_per_site_per_second": {"r²SCAN+rVV10": [4.1, 4.0, 3.8], "rev-vdW-DF2": [4.1, 4.0, 3.7], "optB88-vdW": [4.1, 4.1, 3.9], "HSE06-D3(BJ)": [4.1, 4.1, 4.0], "spread": [0.0, 0.1, 0.3]}, "other_reactions": [{"equation": "N–H* + MoO₂Br₂ → N–MoOBr₂(OH)*", "no_result": "DFT followed it, but its top, its product or its rate was unsound, so its values are left out. As calculated it wasn't clearly faster than those that are given, though it might be."}, {"equation": "N–H* + MoO₂Br₂ → N–MoO₂Br* + HBr (one of its paths)", "r²SCAN+rVV10": {"reaction_energy_with_the_by_product_in_the_gas_eV": -0.06, "the_same_with_the_product_settled_to_a_lower_form_which_the_rates_do_not_use_eV": -0.19}, "notes_on_the_results": {"doubts": ["At its path's end the HBr has given its proton to another atom, so its desorption energy includes its forming again."]}}, {"equation": "MoO₂Br₂ → MoO₂Br₂*, with new covalent bonds", "doubts": ["Some of these results are doubtful; see the notes after them."], "r²SCAN+rVV10": {"top_eV": -0.27, "reaction_energy_eV": -1.52}, "notes_on_the_results": {"doubts": ["At 400 °C its product mostly falls back.", "Its reaction energy is that of a lower form of the product, to which no way was calculated."]}}]}, "SiO₂": {"cell": "1.45 nm², 101 atoms before the gas, 1×1 k-points and 540 eV", "whole_molecule": {"held_by": "2 hydrogen bonds between its O and the face's H", "shortest_distances_Å": {"its O to the face's H": 1.87}, "bader_charge_of_the_bound_molecule_e": 0.04, "binding_energy_eV": {"r²SCAN+rVV10": -0.89, "rev-vdW-DF2": -0.82, "optB88-vdW": -1.07, "HSE06-D3(BJ)": -1.15, "ωB97M-V": -0.86, "spread": "0.33 eV (37%)"}, "vibrations": "calculated", "desorption": {"log10_prefactor_per_second_at_400_C": 17.6, "log10_rate_constant_per_second": {"r²SCAN+rVV10": [10.3, 11.9, 12.9], "rev-vdW-DF2": [10.9, 12.4, "at once"], "optB88-vdW": [8.6, 10.6, 11.8], "HSE06-D3(BJ)": [7.8, 10.0, 11.4], "ωB97M-V": [10.6, 12.1, 13.1], "spread": [3.1, 2.4, null]}}}, "fastest_reaction_by_r²SCAN+rVV10_at_400_C": {"equation": "O–H* + MoO₂Br₂ → O–MoO₂Br* + HBr", "sort": "exchange of its Br with the face's O–H", "lengths_at_its_top_Å": {"O–H, parting": 1.15, "H–Br, forming": 1.75, "Mo–O, forming": 2.05}, "barrier_eV": {"r²SCAN+rVV10": 0.84, "rev-vdW-DF2": 0.97, "optB88-vdW": 1.07, "HSE06-D3(BJ)": 1.09, "ωB97M-V": 0.87, "spread": "0.25 eV (30%)"}, "top_eV": {"r²SCAN+rVV10": -0.05, "rev-vdW-DF2": 0.15, "optB88-vdW": 0.01, "HSE06-D3(BJ)": -0.06, "ωB97M-V": 0.01, "spread": "0.21 eV"}, "reaction_energy_with_the_by_product_in_the_gas_eV": {"r²SCAN+rVV10": 0.16, "rev-vdW-DF2": 0.26, "optB88-vdW": 0.13, "HSE06-D3(BJ)": 0.12, "ωB97M-V": 0.05, "spread": "0.21 eV (131%)"}, "desorption_barrier_of_the_by_product_eV": {"r²SCAN+rVV10": 0.38, "rev-vdW-DF2": 0.34, "optB88-vdW": 0.39, "HSE06-D3(BJ)": 0.4, "ωB97M-V": 0.32, "spread": "0.08 eV (21%)"}, "vibrations": "calculated", "log10_prefactor_per_second_at_400_C": 12.6}, "log10_rate_of_the_fastest_reaction_per_site_per_second": {"r²SCAN+rVV10": [-0.5, -0.7, -0.7], "rev-vdW-DF2": [-2.4, -2.1, -1.9], "optB88-vdW": [-1.0, -1.1, -1.0], "HSE06-D3(BJ)": [-0.4, -0.6, -0.7], "ωB97M-V": [-1.1, -1.1, -1.1], "spread": [2.0, 1.5, 1.2]}, "other_reactions": [{"equation": "O–H* + MoO₂Br₂ → O–MoOBr₂(OH)*", "r²SCAN+rVV10": {"top_eV": -0.3, "reaction_energy_eV": -0.39}, "notes_on_the_results": {"doubts": ["At 400 °C its product mostly falls back."]}}]}}, "co_reactant_on_what_the_precursor_leaves_at_250_C": {"Si₃N₄": {"the_fragment": "It's the product of N–H* + MoO₂Br₂ → N–MoO₂Br* + HBr. The fragment is taken as given. By r²SCAN+rVV10 at 250 °C and 10 Pa it forms at 10^4.1 s⁻¹ for each site. That first reaction has doubts of its own. An atom that is called the face's may be the fragment's.", "cell": "1.16 nm², 108 atoms before the gas, 1×1 k-points and 540 eV", "whole_molecule": {"held_by": "no bond or hydrogen bond, going by distances", "shortest_distances_Å": {"its H to the face's N": 2.84}, "bader_charge_of_the_bound_molecule_e": -0.01, "binding_energy_eV": {"r²SCAN+rVV10": -0.1, "rev-vdW-DF2": -0.11, "optB88-vdW": -0.13, "HSE06-D3(BJ)": -0.13, "ωB97M-V": -0.12, "spread": "0.03 eV (30%)"}, "vibrations": "calculated", "desorption": {"log10_prefactor_per_second_at_400_C": 12.6, "log10_rate_constant_per_second": {"r²SCAN+rVV10": [12.8, 12.7, 12.7], "rev-vdW-DF2": [12.7, 12.7, 12.6], "optB88-vdW": [12.4, 12.5, 12.5], "HSE06-D3(BJ)": [12.4, 12.5, 12.5], "ωB97M-V": [12.6, 12.6, 12.6], "spread": [0.4, 0.2, 0.2]}}}, "fastest_reaction_by_r²SCAN+rVV10_at_400_C": {"equation": "MoO₂Br* + H₂ → MoHO₂* + HBr", "sort": "transfer of its hydrogen to the fragment's Br", "lengths_at_its_top_Å": {"H–H, parting": 2.0, "Mo–Br, parting": 3.35, "Mo–H, forming": 1.73}, "barrier_eV": {"r²SCAN+rVV10": 1.08, "rev-vdW-DF2": 1.13, "optB88-vdW": 1.17, "HSE06-D3(BJ)": 1.03, "ωB97M-V": 1.14, "spread": "0.14 eV (13%)"}, "top_eV": {"r²SCAN+rVV10": 0.98, "rev-vdW-DF2": 1.03, "optB88-vdW": 1.04, "HSE06-D3(BJ)": 0.9, "ωB97M-V": 1.02, "spread": "0.14 eV (14%)"}, "reaction_energy_with_the_by_product_in_the_gas_eV": {"r²SCAN+rVV10": 1.45, "rev-vdW-DF2": 1.37, "optB88-vdW": 1.45, "HSE06-D3(BJ)": 1.34, "ωB97M-V": 1.26, "spread": "0.19 eV (13%)"}, "desorption_barrier_of_the_by_product_eV": {"r²SCAN+rVV10": 0.9, "rev-vdW-DF2": 0.79, "optB88-vdW": 0.85, "HSE06-D3(BJ)": 1.01, "ωB97M-V": 0.87, "spread": "0.22 eV (24%)"}, "vibrations": "calculated", "log10_prefactor_per_second_at_400_C": 9.8, "notes_on_the_results": {"doubts": ["At its path's end the HBr has given its proton to another atom, so its desorption energy includes its forming again."]}}, "log10_rate_of_the_fastest_reaction_per_site_per_second": {"r²SCAN+rVV10": [-8.0, -5.4, -3.9], "rev-vdW-DF2": [-8.2, -5.7, -4.1], "optB88-vdW": [-8.4, -5.8, -4.2], "HSE06-D3(BJ)": [-7.1, -4.8, -3.3], "ωB97M-V": [-8.2, -5.7, -4.1], "spread": [1.3, 1.0, 0.9]}, "other_reactions": [{"equation": "MoO₂Br* + H₂ → MoHOBr(OH)*", "r²SCAN+rVV10": {"top_eV": 1.84, "reaction_energy_eV": 0.59}, "notes_on_the_results": {"doubts": ["At 400 °C its product mostly falls back.", "A path with a saddle 0.11 eV lower was passed over, for its poorer product or its other stages."]}}]}, "SiO₂": {"the_fragment": "It's the product of O–H* + MoO₂Br₂ → O–MoO₂Br* + HBr. The fragment is taken as given. By r²SCAN+rVV10 at 250 °C and 10 Pa it forms at 10^-0.5 s⁻¹ for each site. An atom that is called the face's may be the fragment's.", "cell": "1.45 nm², 104 atoms before the gas, 1×1 k-points and 540 eV", "whole_molecule": {"held_by": "no bond or hydrogen bond, going by distances", "shortest_distances_Å": {"its H to the face's H": 2.07}, "bader_charge_of_the_bound_molecule_e": 0.01, "binding_energy_eV": {"r²SCAN+rVV10": -0.13, "rev-vdW-DF2": -0.15, "optB88-vdW": -0.17, "HSE06-D3(BJ)": -0.17, "ωB97M-V": -0.14, "spread": "0.04 eV (31%)"}, "vibrations": "calculated", "desorption": {"log10_prefactor_per_second_at_400_C": 12.8, "log10_rate_constant_per_second": {"r²SCAN+rVV10": [12.7, 12.7, 12.7], "rev-vdW-DF2": [12.5, 12.6, 12.6], "optB88-vdW": [12.3, 12.4, 12.5], "HSE06-D3(BJ)": [12.3, 12.5, 12.5], "ωB97M-V": [12.6, 12.6, 12.7], "spread": [0.4, 0.3, 0.2]}}}, "fastest_reaction_by_r²SCAN+rVV10_at_400_C": {"equation": "MoO₂Br* + H₂ → MoHO₂* + HBr", "sort": "transfer of its hydrogen to the fragment's Br", "reaction_energy_with_the_by_product_in_the_gas_eV": {"r²SCAN+rVV10": 1.45, "rev-vdW-DF2": 1.38, "optB88-vdW": 1.44, "HSE06-D3(BJ)": 1.31, "ωB97M-V": 1.21, "spread": "0.24 eV (17%)"}, "the_same_with_the_product_settled_to_a_lower_form_which_the_rates_do_not_use_eV": {"r²SCAN+rVV10": 1.07, "rev-vdW-DF2": 1.04, "optB88-vdW": 1.12, "HSE06-D3(BJ)": 0.94, "ωB97M-V": 0.86, "spread": "0.26 eV (24%)"}, "desorption_barrier_of_the_by_product_eV": {"r²SCAN+rVV10": 0.33, "rev-vdW-DF2": 0.3, "optB88-vdW": 0.32, "HSE06-D3(BJ)": 0.3, "ωB97M-V": 0.1, "spread": "0.23 eV (70%)"}, "vibrations": "calculated", "notes_on_the_results": {"doubts": ["Its energy rises all the way to its products, with no transition state."]}}, "log10_rate_of_the_fastest_reaction_per_site_per_second": {"r²SCAN+rVV10": [-7.6, -4.8, -3.0], "rev-vdW-DF2": [-7.0, -4.3, -2.7], "optB88-vdW": [-7.5, -4.7, -2.9], "HSE06-D3(BJ)": [-6.4, -3.8, -2.2], "ωB97M-V": [-6.8, -4.3, -2.6], "spread": [1.2, 1.0, 0.8]}, "other_reactions": [{"equation": "MoO₂Br* + H₂ → MoHOBr(OH)*", "doubts": ["Some of these results are doubtful; see the notes after them."], "r²SCAN+rVV10": {"top_eV": 1.3, "reaction_energy_eV": -0.04}, "notes_on_the_results": {"doubts": ["At 400 °C its product mostly falls back.", "Another proposed path, which might be lower, came to nothing in DFT."]}}]}}, "comparison": {"about": "These are calculated steps on ideal slabs, and no forecast of whether or where a film grows, even where the methods agree. A rule that we built on such steps called 22 of 50 published cases of selective deposition rightly (44%), where always saying “no selectivity” gets 25. What follows comes from the same states as the rates above. The precursor's uptake is how often an empty site gains it for at least a second. Where the bound molecule stays that long, every collision is assumed to count, less any that a calculated saddle before that state turns back. Otherwise it's the collisions times the chance of its likeliest reaction that leaves its central atom there. It has a range where a product can fall back or carry that atom off, or where the whole molecule, if it ignored its neighbours, would fill most sites but leaves within a second, as the further step that uses that state up takes a second or no time. Where r²SCAN+rVV10 has a by-product leave within that second, its calculated exit is the further step, and gives no range.", "log10_of_the_precursor's_uptake_on_Si₃N₄_over_that_on_SiO₂": {"r²SCAN+rVV10": ["2.2 to 4.6", "2.8 to 4.7", "3.0 to 4.6"], "rev-vdW-DF2": ["3.4 to 6.5", "3.7 to 6.1", "3.6 to 5.6"], "optB88-vdW": ["2.3 to 5.1", "2.9 to 5.1", "3.1 to 5.0"], "HSE06-D3(BJ)": ["2.6 to 4.6", "3.2 to 4.7", "3.5 to 4.7"], "spread": [1.9, 1.4, 1.0]}, "at_400_C": "By r²SCAN+rVV10, on Si₃N₄ the precursor is taken up by reacting (N–H* + MoO₂Br₂ → N–MoO₂Br* + HBr (one of its paths)), at about 10^4 s⁻¹. On SiO₂ the precursor is taken up by reacting (O–H* + MoO₂Br₂ → O–MoO₂Br* + HBr), at about 10^-1 s⁻¹, or at about 10^1 s⁻¹ if the product of another path (O–H* + MoO₂Br₂ → O–MoOBr₂(OH)*), which can fall back, is used up at once. Its calculated uptake is at least tenfold faster on Si₃N₄ by all 4 methods."}, "run_times": {"about": "Measured hours of all the calculations that this pair draws on, most of which other records share. A card is a GPU.", "programs": ["dft", "dft", "PET-MAD-S 1.6.0", "simple-dftd3 1.7"], "r²SCAN+rVV10": {"core_hours": 252.81}, "rev-vdW-DF2": {"core_hours": 12.42}, "optB88-vdW": {"core_hours": 10.92}, "HSE06-D3(BJ)": {"core_hours": 15.69, "card_hours": 0.13}, "ωB97M-V": {"core_hours": 60.71, "card_hours": 0.18}, "searches, and other runs": {"core_hours": 195.57, "card_hours": 0.2}}}